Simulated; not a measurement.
{"formula": "HfZrZn2Ga", "space_group": "Amm2", "property": "orbital make-up of the electronic states", "method": {"name": "r²SCAN, with Löwdin's projections of the states", "program": "our DFT code", "known_error": "In our tests on 61 crystals, our DFT code and VASP agreed within 0.05 eV on a centre and 1 point on a share nine times in ten, but another choice of orbitals often changes a share by 10 to 60% of itself, and typically moves a centre by 0.1 eV, or by 0.3 for an early metal's d and 0.7 for a metal's p."}, "notes": ["Our DFT code projects the states on free atoms' orbitals, made orthogonal by Löwdin's method, and our own script averages over energy, so counts and shares are approximate.", "A shell's centre is the mean energy of the middle 80% of its filled states, over all its element's atoms, and its marks are the means around their 10% and 90% points. Its count includes its share of the bonds, so a formally empty shell has one too.", "In our tests against measurement (in arXiv:1505.05245 and arXiv:2007.11150), r²SCAN put the d states of Zn and Cd 1.6 to 3.2 eV too high.", "Energies are from the Fermi level, and states are counted down to −17 eV. A shell may have gaps between its marks, so its centre is a mean and needn't be a level. Weight in a distant band can pull a mark far out, and the centre too.", "Densities of states are of both spins, and are converged to about 5%, except beside narrow peaks and in dips. Those at the Fermi level are averaged over about 0.1 eV, so beside a steep edge they take in its tail.", "The rest of the states lies in shells that aren't named, such as most elements' outer s, or in no orbital, as between the atoms. Most metals' empty p shells aren't projected on, so their neighbours' counts and shares take in part of that weight.", "These states are calculated without spin–orbit coupling, which would split Hf 5d."], "values": {"filled_shells": {"Hf 5d": {"electrons_per_atom": 3.4, "centre_eV": -1.95, "lower_mark_eV": -6.0, "upper_mark_eV": -0.3}, "Zr 4d": {"electrons_per_atom": 3.4, "centre_eV": -1.73, "lower_mark_eV": -5.5, "upper_mark_eV": -0.3}, "Zn 3d": {"electrons_per_atom": 9.9, "centre_eV": -7.38, "lower_mark_eV": -7.8, "upper_mark_eV": -6.9}, "Ga 4s": {"electrons_per_atom": 1.2, "centre_eV": -6.72, "lower_mark_eV": -8.8, "upper_mark_eV": -3.2}, "Ga 4p": {"electrons_per_atom": 2.6, "centre_eV": -2.71, "lower_mark_eV": -6.5, "upper_mark_eV": -0.7}}, "states_at_the_fermi_level_per_eV_per_atom": 0.4, "mean_states_per_eV_per_atom_in_ranges_from_the_fermi_level": {"−1.5 to 0 eV": 0.68, "−0.3 to 0 eV": 0.6, "0 to 0.3 eV": 0.28, "0 to 1.5 eV": 0.4}, "shares_at_the_fermi_level_percent": {"Zr 4d": 39, "Hf 5d": 36, "Ga 4p": 8, "Zn 3d": 2, "the rest": 14}, "states_at_the_fermi_level_per_eV_per_atom_of_its_element": {"Hf 5d": 0.73, "Zr 4d": 0.79, "Zn 3d": 0.017, "Ga 4s": 0.008, "Ga 4p": 0.17}}, "structure": {"cell": {"a": 3.13, "b": 4.206, "c": 13.139}, "sites": [["Hf", "2a", 0, 0, 0], ["Zr", "2a", 0, 0, 0.2331], ["Zn", "2b", 0.5, 0, 0.4177], ["Zn", "2b", 0.5, 0, 0.8182], ["Ga", "2b", 0.5, 0, 0.616]], "relaxed_in": "r²SCAN", "starting_structure": "a calculated one from the Open Quantum Materials Database"}, "ground_state": {"method": "r²SCAN", "program": "our DFT code", "energy_above_hull_meV_per_atom": 72, "magnetic_order": "none"}, "notes_on_the_results": {"notes": ["Within 1.5 eV of the Fermi level the density of states, per eV and atom and averaged over about 0.1 eV, is highest (0.98) at −0.65 eV. It stays above half of that from −1.43 to −0.08 eV. Within 1.5 eV of the Fermi level it is lowest (0.25) at +0.30 eV."]}, "run_times": {"this_property": ["Our DFT code, r²SCAN single point with density of states (5 atoms, 891 k-points, 5,376-point k-mesh for the density of states): 37 s on 16 vCPUs (AMD EPYC)."]}}